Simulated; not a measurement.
{"formula": "BaVF6", "space_group": "C2/m", "property": "refractive index and optical absorption", "method": {"name": "r²SCAN+U by independent particles, moved to HSE06's gap, without excitons, local fields, phonons or spin–orbit coupling", "program": "dft", "known_error": "We have no test on magnets, and in our tests on 54 other crystals with direct gaps over 1.2 eV, it missed the refractive index measured below the gap by 3% on average."}, "notes": ["The onsets share the error of HSE06's gap. In our tests on 44 magnetic insulators of 3d metals, HSE06 missed the measured gap, mostly an edge of absorption, by 0.7 eV on average, and was usually too wide.", "Coordinates of k are in the reciprocal axes of the conventional cell.", "The remaining notes are on the crystal's structure and ground state.", "In our tests on five chlorides and bromides, the gap in r²SCAN with a U was up to 1.5 eV too narrow. We have tested no fluoride, whose gap may be several eV too narrow.", "r²SCAN+U can choose the wrong magnetic order, or give one to a crystal that really has none.", "A U can give moments to a compound with one d electron that really has none, as it does the metal SrVO₃, and VO₂, whose ions really pair.", "With a U, an order of the d orbitals can distort a crystal far more than it really does."], "caution": "Some of these results are doubtful; see the notes after them.", "values": {"refractive_index_at_long_wavelengths": 1.61, "electronic_permittivity": 2.58, "refractive_index_at_589_nm": 1.62, "refractive_index_at_589_nm_by_polarisation": {"at 31° from a": 1.61, "along b": 1.62, "at 44° from c": 1.64}, "birefringence_at_long_wavelengths": 0.035, "birefringence_at_589_nm": 0.037, "abbe_number": 46, "onset_of_direct_absorption_at_1_per_μm_eV": 3.39, "onset_above_band_gap_eV": 0.17, "onset_of_direct_absorption_at_10_per_μm_eV": 6.18, "direct_absorption_at_589_nm_per_μm": 0, "efficiency_of_an_ideal_solar_cell_0.5_μm_thick_by_direct_absorption_percent": 0.7}, "structure": {"cell": {"a": 6.439, "b": 7.445, "c": 4.817, "beta": 102.76}, "sites": [["Ba", "2a", 0, 0, 0], ["V", "2d", 0, 0.5, 0.5], ["F", "4i", 0.2284, 0, 0.577], ["F", "8j", 0.0948, 0.326, 0.7683]], "relaxed_in": "r²SCAN+U (U = 1 eV on V)", "starting_structure": "a calculated one from the Open Quantum Materials Database"}, "ground_state": {"method": "r²SCAN+U", "program": "dft", "energy_above_hull_meV_per_atom": 0, "magnetic_order": "ferromagnetic", "kind_of_order_is_decided_in_this_method": false}, "notes_on_the_results": {"notes": ["Every transition is moved up by 1.91 eV, which makes the least direct gap 3.33 eV, as in HSE06. The band gap in HSE06 is 3.22 eV, and without phonons nothing is absorbed between the two.", "The transition across r²SCAN+U's least direct gap, at the zone-boundary point k = (0, 0, 0.5), is forbidden or nearly so: its Kane energy 2|p|²/m is under 0.01 eV. No transition at that point up to 3.0 eV higher has a mean Kane energy of 1 eV.", "Some polarisation reaches 1 per μm at 3.35 eV, but from 3.58 to 5.82 eV none does, and only at 5.93 eV do they all. The first polarisation lies at 3° from c and the last at 43° from a, 63° apart. In between, the strongest absorption falls back to 0.00 per μm, at 3.83 eV.", "Up to 10 eV, the mean ε₂, smoothed by 0.1 eV, has peaks of 2.4 at 7.1 eV and 1.7 at 7.8 eV.", "The shift exceeds the gap that it corrects, so the strength of the absorption near the edge is uncertain. Where that absorption is strong, the index is uncertain too, even at long wavelengths. In a magnet one shift for all transitions is crude, and those within an ion's own shell, which colour many such crystals, are missing.", "A weaker band lies below the main absorption, and the onset at 1 per μm may be either's.", "The remaining notes are on the crystal's structure and ground state.", "The crystal's relaxation began in space group R-3m with 8 atoms in the primitive cell, and didn't keep that symmetry.", "The magnetic order is undecided, since the lowest states are too close to rank with confidence.", "The gap depends on the order: in r²SCAN+U and on the same k-points, another state, with opposed spins and no net moment, has a gap that is 0.11 eV wider."]}, "run_times": {"this_property": ["HSE06 single point with band energies (8 atoms, 75 k-points, bands at 6 k-points, spin-polarised): 31 s on 16 vCPUs (Intel Xeon).", "r²SCAN+U single point with independent-particle optics (8 atoms, 360 k-points, 180-point k-mesh for the optics, 68 bands, k·p interpolation between the k-points, spin-polarised): 19 s on 16 vCPUs (AMD EPYC).", "r²SCAN+U single point with independent-particle optics (8 atoms, 360 k-points, 1 k-point for the optics, 21 empty bands, spin-polarised): 12 s on 16 vCPUs (AMD EPYC).", "Together these used 17 vCPU-minutes."]}}